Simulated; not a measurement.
{"series": "The ions of MnMe(CO)ₙ, in the gas", "what_changes": "the number of CO ligands, n", "about": "These values are gathered from the members' own records, and the series may have further members that aren't given here. A pair of members is compared in the methods that have both. The methods disagree on it if two put it in opposite orders, each by more than any stated margin, and it's otherwise too close to tell if one is within that margin. Signs are counted likewise. A percentage is null where the mean size is within the margin. Agreement between methods doesn't show that they're right.", "quantities": [{"quantity": "the vertical ionisation energy, in eV", "methods_and_checks": ["Single points in PySCF, in a triple-zeta basis with diffuse functions (quadruple zeta for CCSD(T)), on ωB97X-D3(BJ) structures, with a shared spin–orbit shift and, unless the value is vertical, zero-point energy. A member may never have been made. The check that follows covers only the members that are marked as within it. On 24 measured vertical ionisation energies of transition metals' compounds (d⁰ and d¹⁰ halides and oxides, metallocenes and two carbonyls), ωB97M-V is off by a mean of 0.22 eV (2.3%), which passes the limit of 5% that was set beforehand, as do its trends."], "members": [{"member": "MnMe", "note": "It's within the check. The methods disagree on the spin of MnMe: the quintet is lower in ωB97M-V, by up to 0.18 eV. The relaxed MnMe is taken as the septet in every method.", "ωB97M-V": 6.67, "PBE0-D3(BJ)": 6.66, "r²SCAN-D4": 6.7, "B2GP-PLYP-D3(BJ)": 6.67, "CCSD(T)": 6.75}, {"member": "MnMe(CO)", "note": "In the reference determinant of CCSD(T), MnMe(CO) is a mixture of spins (⟨S²⟩ is 6.70, against 6.00 for a pure quintet), which makes CCSD(T) and B2GP-PLYP-D3(BJ) less sure. MnMe(CO) keeps 1 imaginary mode, of up to 76i cm⁻¹, which pushing the atoms that way didn't remove.", "ωB97M-V": 7.08, "PBE0-D3(BJ)": 7.16, "r²SCAN-D4": 7.27, "B2GP-PLYP-D3(BJ)": 6.74, "CCSD(T)": 6.82}, {"member": "MnMe(CO)2", "note": "In the reference determinant of B2GP-PLYP-D3(BJ), MnMe(CO)2 is a mixture of spins (⟨S²⟩ is 6.60, against 6.00 for a pure quintet), which makes B2GP-PLYP-D3(BJ) less sure.", "ωB97M-V": 6.96, "PBE0-D3(BJ)": 7.08, "r²SCAN-D4": 7.19, "B2GP-PLYP-D3(BJ)": 6.69, "CCSD(T)": 6.71}, {"member": "MnMe(CO)3", "note": "The methods disagree on the spin of MnMe(CO)3: the triplet is lower in PBE0-D3(BJ), by up to 0.04 eV. The relaxed MnMe(CO)3 is taken as the singlet in every method.", "ωB97M-V": 8.29, "PBE0-D3(BJ)": 8.39, "r²SCAN-D4": 8.58, "B2GP-PLYP-D3(BJ)": 9.13, "CCSD(T)": 8.6}, {"member": "MnMe(CO)4", "ωB97M-V": 8.36, "PBE0-D3(BJ)": 8.48, "r²SCAN-D4": 8.69, "B2GP-PLYP-D3(BJ)": 9.24}], "agreement": {"margin": 0.05, "all methods": {"on_each_member's_sign": {"agree": 5, "disagree": 0}, "on_each_pair's_order": {"agree": 8, "disagree": 0, "too_close_to_tell": 2}}, "PBE0-D3(BJ) against ωB97M-V": {"on_each_member's_sign": {"agree": 5, "disagree": 0}, "on_each_pair's_order": {"agree": 10, "disagree": 0}, "mean_difference": 0.082, "mean_absolute_difference_as_percent_of_the_mean_size": 1.2, "mean_absolute_difference_in_changes_between_members_as_percent_of_their_mean_size": 6.4}, "r²SCAN-D4 against ωB97M-V": {"on_each_member's_sign": {"agree": 5, "disagree": 0}, "on_each_pair's_order": {"agree": 10, "disagree": 0}, "mean_difference": 0.214, "mean_absolute_difference_as_percent_of_the_mean_size": 2.9, "mean_absolute_difference_in_changes_between_members_as_percent_of_their_mean_size": 14.9}, "B2GP-PLYP-D3(BJ) against ωB97M-V": {"on_each_member's_sign": {"agree": 5, "disagree": 0}, "on_each_pair's_order": {"agree": 8, "disagree": 0, "too_close_to_tell": 2}, "mean_difference": 0.222, "mean_absolute_difference_as_percent_of_the_mean_size": 6.2, "mean_absolute_difference_in_changes_between_members_as_percent_of_their_mean_size": 75.4}, "CCSD(T) against ωB97M-V": {"on_each_member's_sign": {"agree": 4, "disagree": 0}, "on_each_pair's_order": {"agree": 5, "disagree": 0, "too_close_to_tell": 1}, "mean_difference": -0.03, "mean_absolute_difference_as_percent_of_the_mean_size": 3.1, "mean_absolute_difference_in_changes_between_members_as_percent_of_their_mean_size": 41.0}}}, {"quantity": "the adiabatic ionisation energy, in eV", "methods_and_checks": ["Single points in PySCF, in a triple-zeta basis with diffuse functions (quadruple zeta for CCSD(T)), on ωB97X-D3(BJ) structures, with a shared spin–orbit shift and, unless the value is vertical, zero-point energy. A member may never have been made. Each ion has the lowest form that any start reached. Other isomers weren't searched for, and may lie lower. The check that follows covers only the members that are marked as within it. On 23 measured adiabatic ionisation energies of transition metals' compounds (small oxides, carbonyls, Cp compounds and three monofluorides), ωB97M-V is off by a mean of 0.22 eV (2.9%), which passes the limit of 5% that was set beforehand, as do its trends."], "members": [{"member": "MnMe", "note": "The methods disagree on the spin of MnMe: the quintet is lower in ωB97M-V, by up to 0.18 eV. The relaxed MnMe is taken as the septet in every method.", "ωB97M-V": 6.59, "PBE0-D3(BJ)": 6.56, "r²SCAN-D4": 6.56, "B2GP-PLYP-D3(BJ)": 6.59, "CCSD(T)": 6.66}, {"member": "MnMe(CO)", "note": "In the reference determinant of CCSD(T), MnMe(CO) is a mixture of spins (⟨S²⟩ is 6.70, against 6.00 for a pure quintet), which makes CCSD(T) and B2GP-PLYP-D3(BJ) less sure. MnMe(CO) keeps 1 imaginary mode, of up to 76i cm⁻¹, which pushing the atoms that way didn't remove.", "ωB97M-V": 6.48, "PBE0-D3(BJ)": 6.6, "r²SCAN-D4": 6.81, "B2GP-PLYP-D3(BJ)": 6.17, "CCSD(T)": 6.3}, {"member": "MnMe(CO)2", "note": "In the reference determinant of B2GP-PLYP-D3(BJ), MnMe(CO)2 is a mixture of spins (⟨S²⟩ is 6.60, against 6.00 for a pure quintet), which makes B2GP-PLYP-D3(BJ) less sure.", "ωB97M-V": 6.39, "PBE0-D3(BJ)": 6.63, "r²SCAN-D4": 6.94, "B2GP-PLYP-D3(BJ)": 6.14, "CCSD(T)": 6.24}, {"member": "MnMe(CO)3", "note": "The methods disagree on the spin of MnMe(CO)3: the triplet is lower in PBE0-D3(BJ), by up to 0.04 eV. The relaxed MnMe(CO)3 is taken as the singlet in every method. The methods disagree on the spin of MnMe(CO)3⁺: the quartet is lower in r²SCAN-D4, by up to 0.16 eV. The relaxed MnMe(CO)3⁺ is taken as the sextet in every method. Its own record has more doubts.", "ωB97M-V": 6.37, "PBE0-D3(BJ)": 6.78, "r²SCAN-D4": 7.95, "B2GP-PLYP-D3(BJ)": 7.46, "CCSD(T)": 6.88}, {"member": "MnMe(CO)4", "note": "The methods disagree on the spin of MnMe(CO)4⁺: the doublet is lower in r²SCAN-D4 and B2GP-PLYP-D3(BJ), by up to 0.40 eV. The relaxed MnMe(CO)4⁺ is taken as the quartet in every method. The methods disagree on the spin of MnMe(CO)4⁺: the sextet is lower in ωB97M-V, by up to 0.10 eV. The relaxed MnMe(CO)4⁺ is taken as the quartet in every method. Its own record has more doubts.", "ωB97M-V": 7.57, "PBE0-D3(BJ)": 7.94, "r²SCAN-D4": 8.69, "B2GP-PLYP-D3(BJ)": 9.0}], "agreement": {"margin": 0.05, "all methods": {"on_each_member's_sign": {"agree": 5, "disagree": 0}, "on_each_pair's_order": {"agree": 4, "disagree": 5, "too_close_to_tell": 1}}, "PBE0-D3(BJ) against ωB97M-V": {"on_each_member's_sign": {"agree": 5, "disagree": 0}, "on_each_pair's_order": {"agree": 4, "disagree": 3, "too_close_to_tell": 3}, "mean_difference": 0.222, "mean_absolute_difference_as_percent_of_the_mean_size": 3.5, "mean_absolute_difference_in_changes_between_members_as_percent_of_their_mean_size": 43.5}, "r²SCAN-D4 against ωB97M-V": {"on_each_member's_sign": {"agree": 5, "disagree": 0}, "on_each_pair's_order": {"agree": 4, "disagree": 5, "too_close_to_tell": 1}, "mean_difference": 0.71, "mean_absolute_difference_as_percent_of_the_mean_size": 10.8, "mean_absolute_difference_in_changes_between_members_as_percent_of_their_mean_size": 154.2}, "B2GP-PLYP-D3(BJ) against ωB97M-V": {"on_each_member's_sign": {"agree": 5, "disagree": 0}, "on_each_pair's_order": {"agree": 6, "disagree": 2, "too_close_to_tell": 2}, "mean_difference": 0.392, "mean_absolute_difference_as_percent_of_the_mean_size": 9.2, "mean_absolute_difference_in_changes_between_members_as_percent_of_their_mean_size": 185.4}, "CCSD(T) against ωB97M-V": {"on_each_member's_sign": {"agree": 4, "disagree": 0}, "on_each_pair's_order": {"agree": 3, "disagree": 2, "too_close_to_tell": 1}, "mean_difference": 0.0625, "mean_absolute_difference_as_percent_of_the_mean_size": 3.5, "mean_absolute_difference_in_changes_between_members_as_percent_of_their_mean_size": 305.3}}}, {"quantity": "the adiabatic electron affinity, in eV", "methods_and_checks": ["Single points in PySCF, in a triple-zeta basis with diffuse functions (quadruple zeta for CCSD(T)), on ωB97X-D3(BJ) structures, with a shared spin–orbit shift and, unless the value is vertical, zero-point energy. A member may never have been made. Each ion has the lowest form that any start reached. Other isomers weren't searched for, and may lie lower. The check that follows covers only the members that are marked as within it. On 36 measured adiabatic electron affinities of transition metals' compounds (mostly oxides and carbonyls, with only two halides), ωB97M-V is off by a mean of 0.20 eV (9.8%), which passes the limit of 12% that was set beforehand, as do its trends."], "members": [{"member": "MnMe", "note": "The methods disagree on the spin of MnMe: the quintet is lower in ωB97M-V, by up to 0.18 eV. The relaxed MnMe is taken as the septet in every method.", "ωB97M-V": 0.99, "PBE0-D3(BJ)": 0.74, "r²SCAN-D4": 0.75, "B2GP-PLYP-D3(BJ)": 0.8, "CCSD(T)": 0.89}, {"member": "MnMe(CO)", "note": "In the reference determinant of CCSD(T), MnMe(CO) is a mixture of spins (⟨S²⟩ is 6.70, against 6.00 for a pure quintet), which makes CCSD(T) and B2GP-PLYP-D3(BJ) less sure. MnMe(CO) keeps 1 imaginary mode, of up to 76i cm⁻¹, which pushing the atoms that way didn't remove. Its own record has more doubts.", "ωB97M-V": 0.78, "PBE0-D3(BJ)": 0.6, "r²SCAN-D4": 0.66, "B2GP-PLYP-D3(BJ)": 0.58, "CCSD(T)": 0.74}, {"member": "MnMe(CO)2", "note": "In the reference determinant of B2GP-PLYP-D3(BJ), MnMe(CO)2 is a mixture of spins (⟨S²⟩ is 6.60, against 6.00 for a pure quintet), which makes B2GP-PLYP-D3(BJ) less sure. In ωB97M-V, MnMe(CO)2⁻ is a mixture of spins (⟨S²⟩ is 4.56, against 3.75 for a pure quartet), and no energy is corrected for that.", "ωB97M-V": 1.2, "PBE0-D3(BJ)": 1.37, "r²SCAN-D4": 1.64, "B2GP-PLYP-D3(BJ)": 1.16, "CCSD(T)": 1.35}, {"member": "MnMe(CO)3", "note": "The methods disagree on the spin of MnMe(CO)3: the triplet is lower in PBE0-D3(BJ), by up to 0.04 eV. The relaxed MnMe(CO)3 is taken as the singlet in every method. The double hybrid lies 0.79 eV outside the other functionals' range for this value. Either side may be wrong, as where one determinant describes a species badly. Its own record has more doubts.", "ωB97M-V": 1.52, "PBE0-D3(BJ)": 1.81, "r²SCAN-D4": 1.96, "B2GP-PLYP-D3(BJ)": 0.72, "CCSD(T)": 1.72}, {"member": "MnMe(CO)4", "note": "In B2GP-PLYP-D3(BJ) the vertical affinity is above the adiabatic one, by up to 0.39 eV in electronic energy, which a method's own lowest structures and states couldn't give. These are single points on ωB97X-D3(BJ)'s, so at least one of the two values is poor there. In the reference determinant of B2GP-PLYP-D3(BJ), MnMe(CO)4⁻ is a mixture of spins (⟨S²⟩ is 1.24, against 0.75 for a pure doublet), which makes B2GP-PLYP-D3(BJ) less sure.", "ωB97M-V": 1.79, "PBE0-D3(BJ)": 2.11, "r²SCAN-D4": 2.33, "B2GP-PLYP-D3(BJ)": 1.82}], "agreement": {"margin": 0.05, "all methods": {"on_each_member's_sign": {"agree": 5, "disagree": 0}, "on_each_pair's_order": {"agree": 8, "disagree": 2}}, "PBE0-D3(BJ) against ωB97M-V": {"on_each_member's_sign": {"agree": 5, "disagree": 0}, "on_each_pair's_order": {"agree": 10, "disagree": 0}, "mean_difference": 0.07, "mean_absolute_difference_as_percent_of_the_mean_size": 19.3, "mean_absolute_difference_in_changes_between_members_as_percent_of_their_mean_size": 63.1}, "r²SCAN-D4 against ωB97M-V": {"on_each_member's_sign": {"agree": 5, "disagree": 0}, "on_each_pair's_order": {"agree": 10, "disagree": 0}, "mean_difference": 0.212, "mean_absolute_difference_as_percent_of_the_mean_size": 28.3, "mean_absolute_difference_in_changes_between_members_as_percent_of_their_mean_size": 83.1}, "B2GP-PLYP-D3(BJ) against ωB97M-V": {"on_each_member's_sign": {"agree": 5, "disagree": 0}, "on_each_pair's_order": {"agree": 8, "disagree": 2}, "mean_difference": -0.24, "mean_absolute_difference_as_percent_of_the_mean_size": 20.1, "mean_absolute_difference_in_changes_between_members_as_percent_of_their_mean_size": 71.4}, "CCSD(T) against ωB97M-V": {"on_each_member's_sign": {"agree": 4, "disagree": 0}, "on_each_pair's_order": {"agree": 6, "disagree": 0}, "mean_difference": 0.0525, "mean_absolute_difference_as_percent_of_the_mean_size": 10.9, "mean_absolute_difference_in_changes_between_members_as_percent_of_their_mean_size": 44.9}}}, {"quantity": "the peak of the total cross section for ionisation by electrons, in Å²", "methods_and_checks": ["The binary-encounter-Bethe (BEB) model, on PySCF's Hartree–Fock orbitals with its threshold moved to DFT's ionisation energy, or on G₀W₀'s levels from ωB97X-D3(BJ). Both have core potentials beyond Ne. On 1 measured peak cross section of a transition metal's compound, BEB on Hartree–Fock's levels is off by 0.30 Å² (2.0%), but that is too few to judge."], "members": [{"member": "MnMe", "note": "The methods disagree on the spin of MnMe: the quintet is lower in ωB97M-V, by up to 0.18 eV. The relaxed MnMe is taken as the septet in every method.", "BEB on Hartree–Fock's levels": 7.32, "BEB on G₀W₀'s levels": 7.63}, {"member": "MnMe(CO)", "note": "In the reference determinant of CCSD(T), MnMe(CO) is a mixture of spins (⟨S²⟩ is 6.70, against 6.00 for a pure quintet), which makes CCSD(T) and B2GP-PLYP-D3(BJ) less sure. MnMe(CO) keeps 1 imaginary mode, of up to 76i cm⁻¹, which pushing the atoms that way didn't remove.", "BEB on Hartree–Fock's levels": 9.17, "BEB on G₀W₀'s levels": 10.7}, {"member": "MnMe(CO)2", "note": "In the reference determinant of B2GP-PLYP-D3(BJ), MnMe(CO)2 is a mixture of spins (⟨S²⟩ is 6.60, against 6.00 for a pure quintet), which makes B2GP-PLYP-D3(BJ) less sure.", "BEB on Hartree–Fock's levels": 11.4, "BEB on G₀W₀'s levels": 13.8}, {"member": "MnMe(CO)3", "note": "The methods disagree on the spin of MnMe(CO)3: the triplet is lower in PBE0-D3(BJ), by up to 0.04 eV. The relaxed MnMe(CO)3 is taken as the singlet in every method.", "BEB on Hartree–Fock's levels": 13.9, "BEB on G₀W₀'s levels": 16.5}, {"member": "MnMe(CO)4", "BEB on Hartree–Fock's levels": 16.3, "BEB on G₀W₀'s levels": 19.3}], "agreement": {"BEB on G₀W₀'s levels against BEB on Hartree–Fock's levels": {"on_each_member's_sign": {"agree": 5, "disagree": 0}, "on_each_pair's_order": {"agree": 10, "disagree": 0}, "mean_difference": 1.97, "mean_absolute_difference_as_percent_of_the_mean_size": 16.9, "mean_absolute_difference_in_changes_between_members_as_percent_of_their_mean_size": 28.4}}}, {"quantity": "the mean static electronic polarisability, in Å³", "methods_and_checks": ["ωB97M-V without its VV10 term, in PySCF, with all electrons in x2c-TZVPPall and diffuse functions. The polarisability is the electronic part alone, from the dipole in small static fields. The check that follows covers only the members that are marked as within it. On 16 measured polarisabilities (of hydrides, halides, three metallocenes and OsO4), ωB97M-V is off by a mean of 0.31 Å³ (3.6%), which passes the limit of 6% that was set beforehand, as do its trends."], "members": [{"member": "MnMe", "note": "The methods disagree on the spin of MnMe: the quintet is lower in ωB97M-V, by up to 0.18 eV. The relaxed MnMe is taken as the septet in every method.", "ωB97M-V": 10.8}, {"member": "MnMe(CO)", "note": "It has no value, since the dipole didn't change linearly with the field. In the reference determinant of CCSD(T), MnMe(CO) is a mixture of spins (⟨S²⟩ is 6.70, against 6.00 for a pure quintet), which makes CCSD(T) and B2GP-PLYP-D3(BJ) less sure. MnMe(CO) keeps 1 imaginary mode, of up to 76i cm⁻¹, which pushing the atoms that way didn't remove."}, {"member": "MnMe(CO)2", "note": "In the reference determinant of B2GP-PLYP-D3(BJ), MnMe(CO)2 is a mixture of spins (⟨S²⟩ is 6.60, against 6.00 for a pure quintet), which makes B2GP-PLYP-D3(BJ) less sure.", "ωB97M-V": 13.5}, {"member": "MnMe(CO)3", "note": "The methods disagree on the spin of MnMe(CO)3: the triplet is lower in PBE0-D3(BJ), by up to 0.04 eV. The relaxed MnMe(CO)3 is taken as the singlet in every method.", "ωB97M-V": 13.4}, {"member": "MnMe(CO)4", "ωB97M-V": 15.6}]}]}